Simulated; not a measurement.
{"formula": "ZnSeO3", "space_group": "Pnma", "property": "effective masses", "method": {"name": "r²SCAN without spin–orbit coupling or phonons, as the bare bands' conductivity masses, averaged over each edge's carriers at 300 K", "program": "The DFT code and BoltzTraP2 26.3.1", "known_error": "In our tests against HSE06 with spin–orbit coupling, r²SCAN's mean masses were 8% off for the electrons of 12 semiconductors and 13% off for the holes of nine, which were mostly too light."}, "notes": ["A carrier's mass is the harmonic mean over directions.", "The distance to the next band is the least at one k-point, among the states within 0.1 eV of the edge.", "Coordinates of k are in the reciprocal axes of the conventional cell.", "The remaining notes are on the crystal's structure and ground state.", "A real form can lie above another if it is made at high pressure or temperature. DFT can also misrank two forms, as r²SCAN puts rutile above anatase, and hcp Co above bcc.", "The gap in r²SCAN is typically 20 to 30% too narrow, by our tests."], "caution": "The crystal's structure or ground state is in some doubt; see the notes after the results.", "structure": {"cell": {"a": 5.929, "b": 7.661, "c": 5.046}, "sites": [["Zn", "4a", 0, 0, 0], ["Se", "4c", 0.0271, 0.25, 0.484], ["O", "4c", 0.0743, 0.25, 0.8203], ["O", "8d", 0.1878, 0.0777, 0.3679]], "relaxed_in": "r²SCAN", "starting_structure": "a calculated one from the Materials Project"}, "values": {"electron_mass_mₑ": 0.84, "electron_masses_by_direction_mₑ": {"along b": 0.7, "along a": 0.8, "along c": 1.1}, "electron_density_of_states_mass_mₑ": 1.6, "effective_density_of_conduction_states_at_300_K_per_cm3": 5e+19, "conduction_bottom_at": "near k = (0.24, 0, 0)", "distance_to_the_next_conduction_band_eV": 0.0, "hole_mass_mₑ": 2.7, "hole_masses_by_direction_mₑ": {"along b": 1.9, "along c": 3.1, "along a": 3.8}, "hole_density_of_states_mass_mₑ": 4.2, "effective_density_of_valence_states_at_300_K_per_cm3": 2.1e+20, "valence_top_at": "zone-boundary point k = (0, 0.5, 0)", "distance_to_the_next_valence_band_eV": 0.0}, "ground_state": {"method": "r²SCAN", "program": "dft", "energy_above_hull_meV_per_atom": 44, "magnetic_order": "none"}, "notes_on_the_results": {"notes": ["Two bands meet at the valence top.", "The remaining notes are on the crystal's structure and ground state.", "The crystal lies 44 meV per atom above another structure of this formula, a measured one (COD 9017370) in space group Pbca."]}, "run_times": {"this_property": ["r²SCAN single point with band energies, 5 runs (20 atoms, 54 k-points): from 9 s (bands at 54 k-points) to 21 s (bands at 320 k-points) on 16 vCPUs, summing to 78 s.", "r²SCAN single point with band energies, 2 runs (20 atoms, 54 k-points): 10 s (bands at 4 k-points) and 10 s (bands at 2 k-points) on 4 vCPUs (AMD EPYC).", "BoltzTraP2, band interpolation and Boltzmann transport (20 atoms, 6 bands, 541 irreducible k-points): 23 s on 4 vCPUs (AMD EPYC).", "Together these used 24 vCPU-minutes."]}}